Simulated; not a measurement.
{"formula": "CuCo2Br6", "space_group": "C2/c", "property": "electric field gradients and quadrupole couplings", "method": {"name": "r²SCAN+U+rVV10 (U = 2.3 eV on Co)", "program": "dft", "known_error": "In our tests on 74 crystals, none a known magnet or with a U, 83 quadrupole couplings lay typically 10% from the measured ones, but small ones can be far off, and in four salts with nearly degenerate d orbitals Fe's Mössbauer splittings were mostly 1.6 to 3 times too large."}, "notes": ["The gradients are for atoms at rest. Vzz is the tensor's principal value of largest size. A coupling is the size of eQVzz/h, for the isotope's tabulated quadrupole moment Q (Stone, IAEA, INDC(NDS)-0833, 2021). A site's number counts its element's sites in the structure's order.", "The gradients are those of the magnetic state, whose order, uneven filling of the orbitals or slight distortion can give a site a gradient or an asymmetry that the structure's symmetry forbids. Where it makes a site's atoms differ, the largest is given. An NQR line leaves out the hyperfine field of that order, which would split it.", "The remaining notes are on the crystal's structure and ground state.", "r²SCAN binds monovalent Cu in halides too weakly against divalent Cu and the metal, by 0.3 to 0.5 eV for each Cu atom in our tests against measurement. So it makes the real CuCl, CuBr and CuI unstable, and halides with less Cu too stable.", "r²SCAN+U+rVV10 can choose the wrong magnetic order, or give one to a crystal that really has none."], "caution": "Some of these results are doubtful; see the notes after them.", "structure": {"cell": {"a": 13.975, "b": 12.12, "c": 6.486, "beta": 114.46}, "sites": [["Cu", "4e", 0, 0.1797, 0.25], ["Co", "8f", 0.1958, 0.4087, 0.3224], ["Br", "8f", 0.1191, 0.0922, 0.5933], ["Br", "8f", 0.1194, 0.2454, 0.1025], ["Br", "8f", 0.1323, 0.4201, 0.6165]], "relaxed_in": "r²SCAN+U+rVV10 (U = 2.3 eV on Co)", "starting_structure": "a calculated one from the Alexandria database"}, "values": {"sites": {"Cu": {"Vzz_1e21_V_per_m2": -12.8, "asymmetry": 0.05, "Vzz_axis": "along b", "isotope": "63Cu", "quadrupole_coupling_size_MHz": 68.2, "highest_NQR_line_MHz": 34.1}, "Co": {"Vzz_1e21_V_per_m2": 2.03, "asymmetry": 0.22, "isotope": "59Co", "quadrupole_coupling_size_MHz": 20.6, "highest_NQR_line_MHz": 4.39}, "Br1": {"Vzz_1e21_V_per_m2": 24.1, "asymmetry": 0.97, "isotope": "79Br", "quadrupole_coupling_size_MHz": 180, "highest_NQR_line_MHz": 103}, "Br2": {"Vzz_1e21_V_per_m2": -26.8, "asymmetry": 0.87, "isotope": "79Br", "quadrupole_coupling_size_MHz": 200, "highest_NQR_line_MHz": 112}, "Br3": {"Vzz_1e21_V_per_m2": -22.0, "asymmetry": 0.74, "isotope": "79Br", "quadrupole_coupling_size_MHz": 164, "highest_NQR_line_MHz": 89.2}}}, "ground_state": {"method": "r²SCAN+U+rVV10", "program": "dft", "energy_above_hull_meV_per_atom": 79, "magnetic_order": "antiferromagnetic"}, "notes_on_the_results": {"notes": ["By Löwdin's projections, Cu's d orbitals hold 9.50 electrons, and dxy + dx²−y² − (dxz + dyz)/2 − dz² is −0.45, with z along the axis of Vzz. These counts move charge from anions to cations, so they compare only between sites with like neighbours, and to about 0.03 electron. A positive imbalance makes Vzz more positive, but uneven p orbitals, which aren't counted, often outweigh it.", "Where the asymmetry is near 1, Vzz's sign and axis say little.", "The remaining notes are on the crystal's structure and ground state.", "The crystal's relaxation moved far from the starting structure.", "The electrons with a U may settle in several states, and this is the lowest that a search found in this cell.", "The crystal has moments on Cu, which has no U, and in our tests on such compounds the gap in r²SCAN+U+rVV10 was typically a third of HSE06's."]}, "run_times": {"this_property": ["r²SCAN+U+rVV10 single point with electric field gradients (18 atoms, 96 k-points, spin-polarised): 3.2 min on 16 vCPUs (Intel Xeon).", "r²SCAN+U+rVV10 single point (18 atoms, 96 k-points, spin-polarised): 2.8 min on 16 vCPUs (Intel Xeon).", "Together these used 97 vCPU-minutes."]}}